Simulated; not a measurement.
{"formula": "Cu2Zn2Ga", "space_group": "C2/m", "property": "relaxed structure and formation energy", "method": {"name": "r²SCAN", "program": "dft", "known_error": "On alloys and other crystals with few anions or none in our tests, it missed measured formation enthalpies by 0.05 eV per atom and volumes by 1.5% on average. Its competing phases and elements may have used any of our builds. Put on one zero, their energies agreed within 0.13 meV per atom in nine of ten, but about one magnetic run in fifty ended in another state."}, "notes": ["The hull is built from a list of measured and predicted phases of these elements, in the same method. Most of those were relaxed by a learned potential and then loosely by DFT, which in a few left the potential's cell as it was.", "In our tests the cohesive energies of 22 transition metals missed by 0.4 eV per atom on average, and a compound carries its elements' errors in proportion.", "The states at the Fermi level are averaged over about 0.1 eV.", "The formation energy is relative to fcc Cu, hcp Zn and α-Ga.", "Our list of phases has no other structure of this formula, so none was compared."], "values": {"formation_energy_eV_per_atom": -0.041, "energy_above_hull_meV_per_atom": 82, "cohesive_energy_eV_per_atom": 2.76, "band_gap_eV": 0.0, "states_at_fermi_level_per_eV_per_atom": 0.24, "unenhanced_sommerfeld_coefficient_mJ_per_K2_per_mol_of_atoms": 0.56, "density_g_per_cm3": 8.34, "volume_Å3_per_atom": 13.05, "magnetic_order": "none", "dimensions_of_bonding": 3, "is_polar": false, "nearest_neighbours_Å": {"Zn–Zn": 2.55, "Cu–Zn": 2.59, "Cu–Ga": 2.6}, "neighbours": {"Cu": "6 Zn (2 at 2.59, 1 at 2.63 and 3 at 2.67 Å), 3 Ga (1 at 2.60 and 2 at 2.62 Å) and 3 Cu (2 at 2.67 and 1 at 2.68 Å) [cuboctahedron]", "Zn": "3 Zn (1 at 2.55 and 2 at 2.66 Å), 6 Cu (2 at 2.59, 1 at 2.63 and 3 at 2.67 Å) and 3 Ga (2 at 2.67 and 1 at 2.70 Å) [cuboctahedron]", "Ga": "6 Cu (2 at 2.60 and 4 at 2.62 Å) and 6 Zn (4 at 2.67 and 2 at 2.70 Å) [cuboctahedron]"}, "shortest_distances_of_other_pairs_Å": {"Ga–Ga": 3.74}, "lowest_mixture_of_other_formulas": [{"formula": "Cu5Zn8", "space_group": "I-43m", "share_of_atoms": 0.501, "formation_energy_eV_per_atom": -0.126, "structure_is_from": "the Materials Project"}, {"formula": "Cu2ZnGa2", "space_group": "P-3m1", "share_of_atoms": 0.458, "formation_energy_eV_per_atom": -0.12, "structure_is_by_analogy": true}, {"formula": "Cu10Ga7", "space_group": "C2/m", "share_of_atoms": 0.041, "formation_energy_eV_per_atom": -0.121, "structure_is_by_analogy": true}], "energy_above_that_mixture_meV_per_atom": 82}, "structure": {"cell": {"a": 8.16, "b": 3.738, "c": 5.869, "beta": 133.2}, "sites": [["Cu", "4i", 0.3997, 0, 0.2001], ["Zn", "4i", 0.1971, 0, 0.6019], ["Ga", "2a", 0, 0, 0]], "relaxed_in": "r²SCAN", "before_relaxation": {"source": "a calculated one from the Alexandria database", "space_group": "P-1", "cell": {"a": 4.052, "b": 4.316, "c": 4.858, "alpha": 72.32, "beta": 67.52, "gamma": 62.47}, "sites": [["Cu", "2i", 0.403, 0.3993, 0.7947], ["Zn", "2i", 0.2053, 0.2068, 0.3876], ["Ga", "1a", 0, 0, 0]]}}, "notes_on_the_results": {"notes": ["DFT reaches this structure both by itself and after a learned potential has taken the relaxation's first steps. No distortion of lower symmetry was looked for, except any that an order of spins or orbitals brings, so the crystal may be unstable against one.", "The crystal's relaxation began in space group P-1 with 5 atoms in the primitive cell, and ended within 0.03 Å of the higher symmetry of space group C2/m.", "No lower state came from starting with parallel spins."]}, "run_times": {"relaxation_and_ground_state": ["The learned potential PET-MAD, first guess at the structure, which DFT may not use (5 atoms): 12 s on 4 vCPUs (AMD EPYC).", "r²SCAN single point, 3 runs (5 atoms): from 8 s (150 k-points, spin-polarised) to 17 s (560 k-points, light settings) on 4 vCPUs, summing to 33 s.", "r²SCAN single point, 2 runs (5 atoms, 560 k-points, spin-polarised, light settings): 8 to 9 s each on 16 vCPUs (AMD EPYC).", "r²SCAN relaxation, 4 runs (5 atoms): from 23 s (630 k-points, 10 steps) to 29 s (630 k-points, 12 steps) on 16 vCPUs (AMD EPYC), summing to 1.7 min.", "r²SCAN relaxation (5 atoms, 210 k-points, 11 steps): 36 s on 4 vCPUs (AMD EPYC).", "r²SCAN single point with band energies (5 atoms, 840 k-points, bands at 1,924 k-points): 16 s on 16 vCPUs (AMD EPYC).", "Together these used 41 vCPU-minutes."]}}